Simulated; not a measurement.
{"fragment": "Rh(cyclo[CCHCHCHCH])(CO)2", "formula": "RhC7H4O2", "face": "Rh(100)", "about": "Part of a network of reactions for the thermal atomic layer deposition of Rh on itself. The slab was cut from the crystal at rev-vdW-DF2's lattice (a = 3.811 Å), and is 7.6 Å thick, with its lowest 60% of atoms held. In rev-vdW-DF2 its surface energy is 14% above that of the lowest face that was tried, (111). In rev-vdW-DF2's tests of this slab with Cl, CO and an adatom, a finer k-mesh than the energies' moved an energy of adsorption by up to 0.01 eV (0.6%), a wider cell (where the site was the same) by 0.007 eV (0.4%), and more held layers by 0.02 eV (1.1%), where the percentages are of those energies' mean size.", "method": "Plane-wave PAW DFT. rev-vdW-DF2 made the structures and vibrations, from starts that learned potentials proposed, and r²SCAN+rVV10, optB88-vdW and RPBE are single points on those structures. optB88-vdW is close kin to rev-vdW-DF2, so their agreement shows little, and RPBE has no dispersion, so it binds large fragments too weakly. A star marks what is adsorbed. Each fragment is alone in its cell on a clean face, where a film that grows is crowded and rough. Energies are electronic, with no zero-point energy unless they say so. The slab is Rh125, with its lowest 75 atoms held, in a cell of 1.82 nm² by 25 Å, with a dipole correction. Its k-mesh is 2×2 shifted for structures and 3×3 shifted for energies, which are extrapolated from a Gaussian smearing of 0.2 eV. Each energy had a search for lower electronic states. rev-vdW-DF2's also tested for a magnet, and the other methods have spin only where it found one. Free molecules and solids were relaxed in rev-vdW-DF2 too, in cells and meshes of their own, and each method has one cutoff for them and the slab. Atoms count as bonded within 1.22 times the sum of their covalent radii plus 0.1 Å, and hollows of different stacking aren't told apart. Wavenumbers are with the slab held still, so by the reduced mass the stretch of a bond to one of its atoms is too low, by up to about half where that atom is much the lighter.", "search": "The learned potential PET-MAD relaxed 112 starts, which were made by docking it at random sites. It then tried 96 changes to the lowest. Another learned potential relaxed 144 more starts. DFT relaxed 4 of the proposed structures.", "known_errors": ["Against 9 binding energies of H, O and small molecules on Ru, Rh and Ir, derived from measurements, the mean absolute error was 0.33 eV (29% of the mean size) in rev-vdW-DF2, 0.49 (43%) in r²SCAN+rVV10, 0.33 (29%) in optB88-vdW and 0.29 (25%) in RPBE. In rev-vdW-DF2, all of them were too strong. RPBE's error is mostly that of NH₃ and two alkanes, which it binds too weakly or not at all. In rev-vdW-DF2, 7 differences between them of over 0.2 eV (0.61 on average) were 25% off, and 100% had the right sign. So rev-vdW-DF2 missed our pass mark (0.2 eV and 25%, with differences under 50% off and 85% right in sign). Trends between faces are barely tested. No measured case had a halogen, a precursor or a large ligand, or was on Mo or a compound.", "In all 26 whole reactions that were checked against tabulated enthalpies (of metal halides, carbonyls and RuO₄), all four methods put the way from the gaseous precursor to the film too far uphill, by a mean 1.6 to 1.9 eV a molecule (47% to 57% of the mean size). Their spread doesn't show this error, and how it's shared among the steps is unknown.", "A random 75 early fragments were searched again, about three times as hard and from another seed. In rev-vdW-DF2 that found a state over 0.1 eV lower (3% of a mean formation energy) in 6 of them, by at most 0.8 eV. The larger ones among them had had about 50 to 65 starts on PET-MAD, where later ones have 112."], "first_starts_that_became_something_else_on_PET-MAD": {"Rh(cyclo[CCHCHCHCH])(CO)* + CO*": 14, "Rh(cyclo[CCCHCHCH])(CO)2* + H*": 3, "Rh(cyclo[CCHCCHCH])(CO)2* + H*": 2, "Rh(cyclo[CCHCCHCH])(CO)* + CO* + H*": 1, "others": 2}, "formation_energy_eV": {"reaction": "Rh(solid) + 7 CH4(g) + 2 H2O(g) → Rh(cyclo[CCHCHCHCH])(CO)2* + 14 H2(g)", "rev-vdW-DF2": 5.98, "r²SCAN+rVV10": 6.68, "optB88-vdW": 5.91, "RPBE": 8.66, "range": "2.75 eV, 40% of their mean size (0.77 eV without RPBE)", "signs": "agree"}, "in_rev-vdW-DF2": {"bonded": "Rh to 4 Rh; C to 1 Rh (×7)", "bonds_to_the_slab_Å": {"Rh1–Rh(s)": [2.56, 2.68, 2.68, 2.92], "C2–Rh(s)": [2.05], "C3–Rh(s)": [2.15], "C5–Rh(s)": [2.33], "C7–Rh(s)": [2.37], "C9–Rh(s)": [2.15], "C11–Rh(s)": [1.98], "C13–Rh(s)": [1.98]}, "own_bonds_Å": {"Rh1–C2": 2.09, "C2–C3": 1.49, "C3–C5": 1.46, "C5–C7": 1.44, "C2–C9": 1.49, "C7–C9": 1.46, "Rh1–C11": 2.04, "C11–O12": 1.18, "Rh1–C13": 2.04, "C13–O14": 1.18}, "bader_charge_e": -0.53, "bader_charges_e": {"Rh1": 0.32, "C2": -0.18, "C3": -0.1, "C5": -0.1, "C7": -0.1, "C9": -0.1, "C11": 0.8, "O12": -1.08, "C13": 0.79, "O14": -1.08}, "work_function_eV": {"clean": 5.37, "with_it": 5.26}, "d_band_centre_of_the_bonded_atoms_when_clean_eV": -1.69, "largest_move_of_a_slab_atom_Å": 0.18, "wavenumbers_cm-1": "45 47 63 88 97 151 193 198 224 237 249 307 334 363 387 388 403 405 436 564 597 734 742 751 764 807 855 932 956 982 1025 1088 1207 1233 1296 1321 1798 1820 3040 3046 3097 3110", "poses_and_their_eV_above_it_on_the_structures_mesh": [["Rh to 4 Rh; C to 1 Rh (×7)", 0.0], ["Rh to 4 Rh; C to 1 Rh (×6)", 0.16], ["Rh to 4 Rh; C to 2 Rh (×3); C to 1 Rh (×4)", 0.26], ["Rh to 2 Rh; C to 2 Rh (×2); C to 1 Rh (×5)", 0.3]], "structure_Å": "Rh1 0.00 0.00 1.89; C2 1.48 1.47 1.90; C3 1.29 2.94 2.01; H4 0.40 3.36 2.49; C5 2.60 3.56 2.13; H6 2.75 4.55 2.58; C7 3.61 2.53 2.14; H8 4.60 2.65 2.57; C9 2.95 1.23 2.02; H10 3.35 0.33 2.49; C11 -1.63 1.20 2.13; O12 -2.21 1.59 3.08; C13 1.19 -1.65 2.13; O14 1.56 -2.23 3.09; Rh(s) -1.68 1.15 0.15; Rh(s) -1.59 -1.59 0.03; Rh(s) 1.15 1.14 -0.09; Rh(s) 1.15 -1.69 0.15; Rh(s) 1.08 3.79 0.04; Rh(s) 3.79 3.79 0.13; Rh(s) 3.80 1.07 0.05"}, "notes_on_the_results": {"doubts": ["It has a ring that lies on the slab, and holds its Rh by only one carbon, so it's well on the way to splitting."]}, "run_times": ["a search for a fragment's poses with the learned potential PET-MAD (139 atoms): 2,085 s on 16 vCPUs (AMD EPYC).", "relaxations with a learned potential, and not DFT (139 atoms): 41 s on one shared H100.", "rev-vdW-DF2 relaxation of a slab, 5 runs (125 to 139 atoms): 209 to 840 s each on 16 vCPUs (AMD EPYC, Intel Xeon).", "a run of the DFT code that needed more memory, 2 runs (125 to 139 atoms): 381 to 912 s each on 16 vCPUs (AMD EPYC, Intel Xeon).", "rev-vdW-DF2 single point on a slab, with a search for lower electronic states, 2 runs (125 to 139 atoms): 369 to 1,073 s each on 32 vCPUs (AMD EPYC, Intel Xeon).", "r²SCAN+rVV10 single point on a slab, with a search for lower electronic states, 2 runs (125 to 139 atoms): 493 to 561 s each on 16 vCPUs (AMD EPYC, Intel Xeon).", "optB88-vdW single point on a slab, with a search for lower electronic states, 2 runs (125 to 139 atoms): 151 to 598 s each on 16 vCPUs (AMD EPYC, Intel Xeon).", "RPBE single point on a slab, with a search for lower electronic states, 2 runs (125 to 139 atoms): 153 to 285 s each on 16 vCPUs (AMD EPYC, Intel Xeon).", "rev-vdW-DF2 single point on a slab, with a search for lower electronic states (125 atoms): 210 s on 16 vCPUs (Intel Xeon).", "rev-vdW-DF2 force constants of an adsorbate by finite differences in the DFT code, 3 runs (139 atoms): 1,246 to 4,725 s each on 16 vCPUs (AMD EPYC, Intel Xeon)."]}